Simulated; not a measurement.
{"formula": "Cu2FeInS4", "space_group": "I-42m", "property": "lattice thermal conductivity", "of": {"temperature_K": 300}, "method": {"name": "the phonons' Boltzmann equation with three-phonon, four-phonon and isotope scattering but none by spins, and wave-like tunnelling between branches, on forces from r²SCAN", "program": "The DFT code, phono3py 4.13 and FourPhonon 1.3, with our own scripts for the force constants", "known_error": "In our test of r²SCAN near 300 K on 44 crystals that are bonded in three dimensions, it lay typically 13% above single crystals' measured values and 50% above polycrystals', and one in ten was off by a factor of 2. None of those was a metal or a magnet, or held hydrogen."}, "notes": ["The conductivity is a mean over directions, for the perfect lattice as it is at 0 K, whether or not that survives to this temperature.", "The force constants were fitted to the forces in 68 randomly displaced supercells, with Born charges found by perturbation theory with PBEsol+U, on the crystal as relaxed in that, with a U of 3.5 eV on Fe.", "The strongest bonds set the cubic forces' share, which says little of a loosely held atom.", "The carriers' medians are weighted by the heat that each mode carries, and that of the free path needn't be the product of the other two. These medians follow whichever modes still carry the heat, so more scattering can raise them.", "Branches are counted from the lowest at each wavevector.", "The phonons' mesh has 1,210 wavevectors, and a listed mode's share of the heat is that of all its equivalent wavevectors together. The modes nearest Γ also stand for the longer waves that the mesh misses, so their shares, and those of the lowest frequencies, depend on the mesh. The four-phonon rates are sampled at random, so the lifetime and share of a mode that is scattered mostly that way can be far off.", "Tunnelling between branches is in the conductivity, and is left out of the shares of the heat and of the medians.", "The grains' walls are taken to scatter every phonon. The values by axis within one grain include tunnelling.", "The crystal is taken as perfectly ordered, and any mixing of its elements on one kind of site, as in a solid solution, would usually lower the conductivity, and greatly if their masses differ widely.", "The heat capacity and the diffusivity too are the vibrations' alone.", "Wavevectors q are in the reciprocal axes of the conventional cell.", "The remaining notes are on the crystal's structure and ground state.", "r²SCAN can choose the wrong magnetic order, or give one to a crystal that really has none."], "caution": "The crystal's structure or ground state is in some doubt; see the notes after the results.", "values": {"conductivity_W_per_m_K": 10, "conductivity_by_axis_W_per_m_K": {"a": 10, "b": 10, "c": 10}, "isotopically_pure_conductivity_W_per_m_K": 10, "conductivity_in_100_nm_grains_W_per_m_K": 3.9, "conductivity_by_axis_within_one_100_nm_grain_W_per_m_K": {"a": 4.1, "b": 4.1, "c": 3.6}, "frequency_below_which_heat_is_carried_in_100_nm_grains_cm-1": {"50%": 51, "90%": 99}, "percent_of_heat_by_the_lowest_three_branches_in_100_nm_grains": 80, "lattice_thermal_diffusivity_mm2_per_s": 5.4, "isochoric_heat_capacity_MJ_per_m3_K": 1.92, "heat_carriers": {"median_free_path_nm": 200, "median_speed_km_per_s": 2.3, "median_lifetime_ps": 81, "percent_of_heat_capacity_that_carries_half_the_heat": 0.49}, "frequency_below_which_heat_is_carried_cm-1": {"50%": 40, "90%": 66}, "percent_of_heat_by_frequency_cm-1": {"0 to 20": 17, "20 to 30": 20, "30 to 40": 12, "40 to 50": 23, "50 to 60": 14, "60 to 70": 6, "70 to 80": 2, "80 to 90": 1, "over 90": 4}, "percent_of_heat_by_branch": {"1": 35, "2": 35, "3": 22, "4": 1, "5": 1, "6": 1, "7 to 24": 5}, "modes_that_carry_the_most_heat": [{"branch": 3, "at": "q = (1/11, 0, 1/5)", "equivalent_wavevectors": 8, "frequency_cm-1": 42, "speed_km_per_s": 4.7, "lifetime_ps": 86, "percent_of_heat": 5.2}, {"branch": 3, "at": "q = (1/11, 0, 0)", "equivalent_wavevectors": 4, "frequency_cm-1": 26, "speed_km_per_s": 4.7, "lifetime_ps": 150, "percent_of_heat": 4.8}, {"branch": 2, "at": "q = (1/11, 0, 0)", "equivalent_wavevectors": 4, "frequency_cm-1": 17, "speed_km_per_s": 2.8, "lifetime_ps": 380, "percent_of_heat": 4.4}, {"branch": 1, "at": "q = (1/11, 0, 0)", "equivalent_wavevectors": 4, "frequency_cm-1": 15, "speed_km_per_s": 2.7, "lifetime_ps": 400, "percent_of_heat": 4.4}, {"branch": 3, "at": "q = (1/11, 1/11, 0)", "equivalent_wavevectors": 4, "frequency_cm-1": 41, "speed_km_per_s": 4.9, "lifetime_ps": 100, "percent_of_heat": 3.2}, {"branch": 1, "at": "q = (1/11, 0, 1/5)", "equivalent_wavevectors": 8, "frequency_cm-1": 16, "speed_km_per_s": 1.9, "lifetime_ps": 320, "percent_of_heat": 3.2}, {"branch": 3, "at": "q = (1/11, 1/11, 1/5)", "equivalent_wavevectors": 8, "frequency_cm-1": 52, "speed_km_per_s": 4.8, "lifetime_ps": 51, "percent_of_heat": 2.7}, {"branch": 2, "at": "q = (1/11, 0, 1/5)", "equivalent_wavevectors": 8, "frequency_cm-1": 24, "speed_km_per_s": 2.8, "lifetime_ps": 130, "percent_of_heat": 2.7}], "heat_capacity_weighted_anharmonic_linewidth_percent_of_frequency": 2.0, "cubic_forces_at_classical_thermal_displacements_percent_of_harmonic": 22, "four_phonon_percent_of_heat_carrying_phonons_scattering": 20, "tunnelling_percent_of_conductivity": 1}, "structure": {"cell": {"a": 5.418, "c": 10.717}, "sites": [["Cu", "4d", 0, 0.5, 0.25], ["Fe", "2a", 0, 0, 0], ["In", "2b", 0, 0, 0.5], ["S", "8i", 0.234, 0.234, 0.1324]], "relaxed_in": "r²SCAN", "starting_structure": "a calculated one from the Alexandria database"}, "ground_state": {"method": "r²SCAN", "program": "dft", "energy_above_hull_meV_per_atom": 21, "magnetic_order": "antiferromagnetic"}, "notes_on_the_results": {"notes": ["The forces are those of the antiferromagnetic state that was calculated, at 0 K. Its spins then have less symmetry than the crystal, so the fit averages the force constants over their domains, and misses the harmonic forces by 1.1%. Heat that the spins carry is left out, and so is their scattering of phonons. That scattering would lower the lattice's part, above all where the spins are disordered. In our test at 300 K, MnF₂, MnO and MnTe, and NiO and Fe₂O₃ with a U, came out at 0.7 to 1.4 times their measured conductivities, but Cr₂O₃ at 3.4 times.", "The conductivity would be 25% higher without four-phonon scattering, and unchanged in the relaxation-time approximation.", "Our own correction for the longest sound waves, which phono3py's mesh samples poorly, gives 16% of the conductivity.", "By the fitted force constants, the lowest optical mode at Γ is 77 cm⁻¹, moving the atoms mostly perpendicular to c, with 43% of its kinetic energy on Cu, 37% on In and 16% on S; and the lowest mode of the waves that double the cell, at q = (1/2, 1/2, 0), is 55 cm⁻¹, with 53% of its kinetic energy on In, 27% on Cu and 19% on S. A mode can be low because its atoms are heavy, so these shares needn't show which atom is held most loosely.", "A separate calculation of its harmonic spectrum, by frozen waves, found no imaginary mode at its own wavevectors.", "The remaining notes are on the crystal's structure and ground state.", "A non-collinear magnetic order, of which none was calculated, is likely to be lower.", "Without a U, the gap in r²SCAN of a compound with moments on an open d shell can be several times too narrow."]}, "run_times": {"this_property": ["Drawing of randomly displaced supercells: 2 s on 4 vCPUs (AMD EPYC).", "r²SCAN single point, 72 runs (spin-polarised): from 36 s (48 atoms, 16 k-points) to 4.2 min (80 atoms, 48 k-points) on 16 vCPUs, summing to 1.7 h.", "PBEsol+U single point, 8 runs (16 atoms, spin-polarised): from 11 s to 22 s (both of those: 24 k-points, light settings) on 4 vCPUs (AMD EPYC), summing to 2.2 min.", "PBEsol+U single point, 2 runs (16 atoms, spin-polarised): 17 s (160 k-points) and 24 s (144 k-points) on 16 vCPUs (AMD EPYC).", "PBEsol+U search for the lowest filling of the orbitals, 2 runs (16 atoms, spin-polarised, light settings): 21 s (15 k-points) and 21 s (12 k-points) on 4 vCPUs (AMD EPYC).", "PBEsol+U relaxation (16 atoms, 64 k-points, spin-polarised, 5 steps): 21 s on 16 vCPUs (AMD EPYC).", "PBEsol+U single point with band energies, 2 runs (16 atoms, 144 k-points, spin-polarised): 22 s (bands at 41 k-points) and 38 s (bands at 142 k-points) on 16 vCPUs (AMD EPYC).", "PBEsol+U DFPT permittivity and Born charges with their ground state (16 atoms, 144 k-points, 256-point k-mesh for the density and further k-points of its own for the field's response, spin-polarised): 2.0 min on 32 vCPUs (AMD EPYC).", "phono3py and FourPhonon, phonon Boltzmann transport with three-phonon scattering and randomly sampled four-phonon processes, after a fit of force constants to given forces (8 atoms, 1,210 three-phonon q-points): 3.2 min on 16 vCPUs (AMD EPYC).", "Together these used 30 vCPU-hours."]}}